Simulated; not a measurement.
{"material": "amorphous SiO₂/largely crystalline HfO₂ with an oxide layer of 75% Nb and 25% La", "family": "dipole layers between amorphous silica and largely crystalline hafnia", "design": {"dopant": "Nb", "codopant": "La", "share": 25}, "added_cations_1e14_per_cm2": {"La": 1.81, "Nb": 5.44}, "method": "Learned potentials made this structure. NEP89 quenched the two films, and PET-MAD relaxed them, and then, with every mass set to 25 u, melted the middle of the stack at 5000 K, held it at 3200 K for 4.5 ps, cooled it to 1400 K in 9 ps and then to 100 K, and relaxed it. r²SCAN at 500 eV (PAW, Γ point, dipole correction) then relaxed it for up to 12 steps, towards 0.12 eV/Å. Atoms tagged 0 stayed where the potentials put them, and those tagged 2 moved as one body. The undoped stacks' and crystalline oxides' values were calculated beforehand in the DFT code, with the same PAW files. A threshold shift is the vacuum step of a blank, which is the same stack with a layer of HfO₂, less this stack's.", "check_against_measurements": "This method missed its check: for six elements, differences between mean shifts were 0.32 V off, where 0.25 was allowed and predicting no change gives 0.44. That supports a large change's direction, and not its size. The other quantities are unchecked. No measured shift was compared for Nb.", "limits": "There is no silicon channel, gate metal or fixed charge, and the layer was put at the interface by hand. The potentials have no explicit long-range electrostatics. PET-MAD's energies favour large dipoles more than r²SCAN's do, so it probably exaggerates differences between layers. The slab's free faces can set its gap. The melt's height is fixed by an assumed volume for each oxide, which the added thickness mostly repeats.", "note": "This is one small glass. Its step scatters from glass to glass by 0.6 to 1.2 V, depending on the layer, so only the mean of many is a prediction. A state's shares are as the DFT code divides it among the atoms, and another division would give other shares.", "zero_of_the_shifts": "The blank only adds HfO₂ to HfO₂, which should shift nothing, yet its vacuum step lies 0.26 ± 0.05 V from that of the stack with no layer, for an unknown cause. So the zero of these shifts is unsure by about that much, and those from the blank were mostly more negative than the measured ones. This layer's mean shift is negative from the blank and positive from the stack with no layer, so the calculation doesn't show which way it moves a threshold.", "threshold_shift_of_all_cells_V": {"mean": -0.256, "standard_error": 0.071, "cells": 127, "mean_from_the_stack_with_no_layer": 0.009}, "r2SCAN": {"vacuum_step_hafnia_less_silica_eV": -0.631, "slab_gap_eV": 2.765, "highest_filled_state_shares": {"O": 0.95, "Si": 0.0, "Hf": 0.05, "Nb": 0.0, "La": 0.0}, "lowest_empty_state_shares": {"O": 0.3, "Si": 0.0, "Hf": 0.03, "Nb": 0.66, "La": 0.01}, "threshold_shift_V": -1.059, "largest_force_left_eV_per_angstrom": 0.12, "dopants": {"La": {"effective_coordination_number": 5.21, "oxygen_bond_angstrom": 2.426, "share_of_its_oxygens_on_Si": 0.15, "share_of_its_oxygens_on_Hf": 0.69}, "Nb": {"effective_coordination_number": 4.83, "oxygen_bond_angstrom": 1.927, "share_of_its_oxygens_on_Si": 0.15, "share_of_its_oxygens_on_Hf": 0.69}}, "Si_O_Si_bridges": 44, "oxygens_on_one_Si": 8, "O_O_bonds": 0}, "structure_from_the_learned_potentials": {"cell_angstrom": [10.5, 10.5, 30.0], "elements": "O O O O O O O O O Si O O Si Si O Si Si Si O O O O O O O Si O O O O O Si O O O O O O O O O O Si Si Si O Si O O O Si O O O Si Si O O Si Si Si O Si O Si Si O O Si O Si Si O Hf O O O O O O O Hf Hf O O O Hf Hf O Hf O O O Hf Hf O Hf O O O Hf O O O O O O Hf O O O O Hf O O Hf O Hf Hf O O O O Hf O Hf O O O O O Hf O Hf Hf O Hf Hf O Hf O Hf O O Nb O O Nb O O O O O Nb La O O Nb O O O Nb O O O O O O Nb La", "tags": "10010001001010111010110111011000110111100011001000000010111011111011000022212112122111212112221111111212121121222111112212211211122222122122212211111111111111111111111111", "positions_angstrom": [[2.162, 2.889, 10.287], [7.977, 2.748, 7.024], [0.426, 9.484, 7.606], [2.029, 7.241, 12.237], [2.584, 2.646, 5.896], [4.185, 0.449, 6.358], [9.515, 9.741, 5.42], [1.655, 5.751, 10.095], [2.039, 4.202, 7.923], [7.746, 1.691, 8.22], [0.365, 9.402, 12.288], [6.371, 1.012, 7.763], [2.148, 1.364, 9.634], [0.568, 9.525, 5.98], [9.855, 0.297, 20.165], [5.268, 4.916, 9.789], [1.336, 5.866, 11.684], [9.56, 9.828, 8.394], [6.562, 0.061, 10.422], [1.297, 8.131, 5.482], [8.51, 5.985, 10.33], [3.656, 1.08, 10.25], [8.597, 4.931, 5.782], [7.633, 6.89, 12.456], [7.668, 2.24, 9.734], [3.676, 2.581, 10.926], [0.085, 3.268, 6.394], [8.356, 4.346, 12.564], [5.489, 5.806, 11.168], [8.351, 9.051, 7.639], [9.152, 0.88, 8.224], [5.559, 10.349, 7.016], [3.708, 2.614, 12.506], [10.286, 6.054, 12.11], [2.138, 6.81, 7.658], [0.938, 0.564, 10.321], [9.667, 9.275, 9.903], [6.941, 2.086, 12.235], [2.046, 4.753, 12.622], [9.245, 4.48, 8.366], [2.243, 1.184, 8.049], [7.773, 6.522, 7.734], [8.714, 5.763, 11.917], [4.344, 9.299, 12.423], [9.147, 3.828, 6.858], [1.614, 5.299, 5.6], [4.762, 0.94, 14.44], [8.038, 7.598, 5.397], [1.598, 0.23, 5.647], [6.657, 4.666, 8.993], [1.607, 3.85, 6.404], [4.051, 5.562, 8.916], [10.165, 6.702, 6.762], [6.602, 9.758, 5.876], [7.528, 1.246, 11.012], [1.216, 6.734, 6.323], [2.914, 9.302, 13.173], [6.456, 8.024, 10.266], [5.618, 9.368, 9.84], [2.69, 1.112, 6.479], [6.268, 7.172, 11.626], [5.237, 7.905, 12.726], [10.247, 10.252, 11.068], [4.301, 9.254, 10.811], [1.469, 8.532, 13.091], [8.066, 5.465, 8.914], [4.834, 3.457, 10.277], [8.982, 0.664, 11.498], [8.619, 6.443, 6.361], [5.19, 9.317, 8.248], [2.451, 5.576, 8.671], [8.099, 9.102, 6.027], [5.528, 3.899, 22.786], [4.058, 7.4, 24.173], [2.762, 2.153, 24.548], [1.491, 5.629, 20.936], [5.204, 9.149, 24.599], [6.714, 5.671, 21.021], [8.681, 2.529, 19.364], [8.057, 3.901, 22.596], [3.291, 4.093, 15.006], [6.644, 5.649, 23.077], [1.394, 2.153, 23.073], [0.405, 2.002, 13.507], [2.865, 2.688, 17.244], [4.794, 10.491, 15.787], [1.395, 9.151, 23.071], [8.042, 3.15, 17.315], [10.456, 2.149, 24.6], [1.276, 7.657, 16.488], [4.208, 0.794, 18.167], [2.763, 9.154, 24.546], [2.761, 5.656, 24.547], [4.058, 0.4, 24.176], [0.174, 1.91, 19.14], [1.496, 0.383, 18.504], [4.832, 2.754, 18.093], [6.589, 4.111, 18.739], [4.656, 4.587, 17.155], [0.55, 5.73, 17.106], [0.446, 5.923, 19.233], [2.808, 7.401, 22.589], [0.939, 0.556, 15.831], [5.203, 5.649, 24.598], [0.966, 3.438, 15.539], [8.012, 5.652, 24.552], [6.524, 2.033, 17.225], [2.163, 3.024, 13.745], [0.278, 3.902, 22.787], [1.493, 7.646, 18.559], [0.279, 7.402, 22.786], [10.456, 9.151, 24.599], [9.309, 7.401, 24.179], [6.897, 8.874, 16.352], [0.637, 3.804, 19.266], [2.776, 0.651, 16.674], [4.883, 8.812, 18.667], [0.538, 9.195, 19.395], [4.057, 3.899, 24.177], [8.058, 0.401, 22.594], [5.811, 2.127, 14.562], [8.014, 2.153, 24.553], [8.059, 7.4, 22.594], [7.676, 3.964, 20.482], [8.803, 0.388, 15.376], [6.645, 2.152, 23.078], [9.026, 5.354, 19.883], [3.192, 1.386, 14.697], [9.732, 7.737, 19.887], [2.808, 0.402, 22.59], [5.53, 0.402, 22.786], [9.31, 0.4, 24.177], [0.279, 0.401, 22.782], [1.393, 5.653, 23.073], [2.442, 3.89, 20.388], [5.204, 2.15, 24.603], [6.646, 9.151, 23.076], [7.893, 0.467, 20.398], [5.532, 7.4, 22.785], [9.308, 3.9, 24.18], [8.013, 9.154, 24.551], [7.86, 7.24, 20.4], [2.805, 3.902, 22.592], [10.455, 5.652, 24.601], [10.228, 1.808, 15.239], [9.868, 2.17, 17.243], [1.601, 2.076, 20.825], [2.25, 4.565, 16.716], [9.998, 8.768, 17.163], [6.883, 6.948, 18.652], [6.035, 4.737, 13.94], [5.163, 7.031, 16.302], [4.131, 2.866, 19.961], [7.125, 3.308, 13.728], [4.061, 5.934, 14.022], [2.576, 5.017, 18.585], [2.663, 6.304, 15.89], [4.921, 8.839, 16.932], [5.094, 0.042, 13.12], [7.1, 9.154, 20.852], [7.601, 5.045, 16.556], [8.423, 9.757, 16.797], [8.43, 2.986, 15.158], [2.913, 9.005, 16.64], [6.792, 2.076, 20.967], [1.708, 9.315, 20.901], [0.948, 8.124, 14.541], [7.9, 10.455, 18.412], [6.167, 5.744, 17.419], [3.466, 0.306, 20.33]]}, "structure_after_r2SCAN": {"cell_angstrom": [10.5, 10.5, 30.0], "elements": "O O O O O O O O O Si O O Si Si O Si Si Si O O O O O O O Si O O O O O Si O O O O O O O O O O Si Si Si O Si O O O Si O O O Si Si O O Si Si Si O Si O Si Si O O Si O Si Si O Hf O O O O O O O Hf Hf O O O Hf Hf O Hf O O O Hf Hf O Hf O O O Hf O O O O O O Hf O O O O Hf O O Hf O Hf Hf O O O O Hf O Hf O O O O O Hf O Hf Hf O Hf Hf O Hf O Hf O O Nb O O Nb O O O O O Nb La O O Nb O O O Nb O O O O O O Nb La", "tags": "10010001001010111010110111011000110111100011001000000010111011111011000022212112122111212112221111111212121121222111112212211211122222122122212211111111111111111111111111", "positions_angstrom": [[2.162, 2.876, 10.283], [7.977, 2.748, 7.024], [0.426, 9.484, 7.606], [2.022, 7.24, 12.176], [2.584, 2.646, 5.896], [4.185, 0.449, 6.358], [9.515, 9.741, 5.42], [1.64, 5.73, 10.08], [2.039, 4.202, 7.923], [7.746, 1.691, 8.22], [0.364, 9.398, 12.272], [6.371, 1.012, 7.763], [2.143, 1.356, 9.633], [0.568, 9.525, 5.98], [9.842, 0.23, 20.107], [5.266, 4.905, 9.783], [1.332, 5.85, 11.67], [9.56, 9.828, 8.394], [6.573, 0.041, 10.398], [1.297, 8.131, 5.482], [8.512, 5.98, 10.328], [3.649, 1.059, 10.245], [8.597, 4.931, 5.782], [7.636, 6.87, 12.454], [7.662, 2.241, 9.729], [3.68, 2.564, 10.911], [0.085, 3.268, 6.394], [8.346, 4.318, 12.538], [5.494, 5.784, 11.167], [8.351, 9.051, 7.639], [9.152, 0.88, 8.224], [5.559, 10.349, 7.016], [3.723, 2.608, 12.486], [10.285, 6.032, 12.109], [2.138, 6.81, 7.658], [0.926, 0.56, 10.302], [9.664, 9.267, 9.896], [6.909, 2.065, 12.21], [2.048, 4.74, 12.599], [9.245, 4.48, 8.366], [2.243, 1.184, 8.049], [7.773, 6.522, 7.734], [8.713, 5.739, 11.915], [4.343, 9.275, 12.401], [9.147, 3.828, 6.858], [1.614, 5.299, 5.6], [4.752, 0.909, 14.401], [8.038, 7.598, 5.397], [1.598, 0.23, 5.647], [6.657, 4.666, 8.993], [1.607, 3.85, 6.404], [4.051, 5.562, 8.916], [10.165, 6.702, 6.762], [6.602, 9.758, 5.876], [7.522, 1.236, 10.998], [1.216, 6.734, 6.323], [2.915, 9.279, 13.148], [6.458, 8.004, 10.262], [5.624, 9.349, 9.837], [2.69, 1.112, 6.479], [6.273, 7.151, 11.622], [5.236, 7.887, 12.708], [10.243, 10.249, 11.058], [4.298, 9.233, 10.789], [1.47, 8.513, 13.053], [8.066, 5.465, 8.914], [4.829, 3.44, 10.243], [8.976, 0.657, 11.482], [8.619, 6.443, 6.361], [5.19, 9.317, 8.248], [2.451, 5.576, 8.671], [8.099, 9.102, 6.027], [5.499, 3.828, 22.707], [4.029, 7.329, 24.094], [2.734, 2.082, 24.469], [1.438, 5.549, 20.86], [5.176, 9.078, 24.52], [6.685, 5.604, 20.943], [8.683, 2.468, 19.316], [8.029, 3.83, 22.517], [3.274, 4.062, 14.966], [6.616, 5.578, 22.998], [1.365, 2.081, 22.994], [0.406, 1.966, 13.446], [2.862, 2.626, 17.183], [4.767, 10.427, 15.719], [1.366, 9.08, 22.992], [8.037, 3.089, 17.26], [10.427, 2.078, 24.521], [1.25, 7.595, 16.433], [4.204, 0.738, 18.097], [2.735, 9.083, 24.467], [2.733, 5.584, 24.468], [4.029, 0.328, 24.097], [0.15, 1.843, 19.062], [1.476, 0.308, 18.42], [4.822, 2.703, 18.027], [6.574, 4.052, 18.666], [4.638, 4.538, 17.088], [0.522, 5.665, 17.036], [0.41, 5.863, 19.162], [2.779, 7.33, 22.51], [0.931, 0.483, 15.741], [5.174, 5.578, 24.52], [0.949, 3.37, 15.509], [7.984, 5.581, 24.473], [6.526, 1.978, 17.164], [2.155, 3.0, 13.708], [0.249, 3.831, 22.708], [1.465, 7.587, 18.489], [0.25, 7.331, 22.707], [10.428, 9.08, 24.52], [9.28, 7.33, 24.1], [6.866, 8.834, 16.292], [0.632, 3.74, 19.132], [2.755, 0.593, 16.604], [4.817, 8.745, 18.629], [0.502, 9.13, 19.331], [4.028, 3.828, 24.098], [8.029, 0.33, 22.515], [5.799, 2.098, 14.548], [7.986, 2.082, 24.474], [8.031, 7.329, 22.515], [7.645, 3.9, 20.413], [8.795, 0.328, 15.272], [6.617, 2.08, 23.0], [8.994, 5.281, 19.805], [3.179, 1.358, 14.64], [9.705, 7.667, 19.822], [2.779, 0.33, 22.511], [5.501, 0.33, 22.708], [9.282, 0.328, 24.098], [0.25, 0.33, 22.704], [1.364, 5.582, 22.994], [2.416, 3.831, 20.306], [5.176, 2.079, 24.524], [6.617, 9.08, 22.997], [7.881, 0.398, 20.321], [5.503, 7.329, 22.706], [9.279, 3.829, 24.101], [7.985, 9.082, 24.472], [7.828, 7.178, 20.331], [2.777, 3.83, 22.513], [10.426, 5.58, 24.522], [10.212, 1.733, 15.167], [9.839, 2.059, 17.17], [1.564, 2.022, 20.744], [2.221, 4.507, 16.673], [9.971, 8.7, 17.074], [6.853, 6.898, 18.58], [6.037, 4.715, 13.941], [5.144, 6.985, 16.235], [4.107, 2.818, 19.881], [7.11, 3.278, 13.708], [4.072, 5.917, 14.032], [2.572, 4.98, 18.525], [2.647, 6.256, 15.87], [4.895, 8.781, 16.894], [5.092, 0.028, 13.071], [7.072, 9.09, 20.767], [7.604, 4.997, 16.504], [8.407, 9.701, 16.702], [8.425, 2.939, 15.1], [2.895, 8.949, 16.582], [6.763, 2.0, 20.88], [1.677, 9.238, 20.823], [0.947, 8.073, 14.488], [7.916, 10.394, 18.334], [6.159, 5.683, 17.355], [3.442, 0.226, 20.238]]}, "run_times": ["melt and quench of 2 cells with the learned potential PET-MAD, 64 runs (170 atoms): 2,543 to 5,488 s each on 4 vCPUs (AMD EPYC, Intel Xeon).", "r²SCAN relaxation, 128 runs (170 atoms): 110 to 845 s each on 16 vCPUs (AMD EPYC, Intel Xeon).", "HSE06 single point, 4 runs (170 atoms): 463 to 545 s each on 16 vCPUs (AMD EPYC)."]}